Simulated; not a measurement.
{"formula": "AuGaS2", "space_group": "Cc", "property": "point defect", "of": {"defect": "Mg on Ga's site"}, "method": {"name": "HSE06 supercell at one k-point, with the atoms held where r²SCAN left them after a search in PBEsol, and corrected for its size", "program": "VASP 6.6.1, with our DFT code for the band gap and the permittivities, and pydefect 0.10.1 for the correction"}, "notes": ["Charges from +1 to −1 were calculated, in a supercell of 48 atoms whose images lie 10.6 Å apart. There, at one mean-value k-point, away from Γ, VASP relaxed ten defect structures with PBEsol, and then, with r²SCAN, the best at each charge that the defect held. A relaxation stops, often at its first step in the second functional, once it is predicted to gain under 4 meV more in the first or 8 meV in the second, and that gain is counted. One that runs out of steps may have up to 50 meV left. The size correction (after Kumagai and Oba) uses a static permittivity of 8.5 to 10.8 by axis.", "Only the nearest neighbours are listed, so longer bonds may be left out.", "A shallow level's depth isn't the hybrid's own, since the model takes its mass and permittivity from the study in r²SCAN.", "The remaining notes are on the crystal's structure and ground state.", "The gap in r²SCAN is typically 20 to 30% too narrow, by our tests.", "With spin–orbit coupling a gap in r²SCAN is usually too narrow, so it needn't be nearer the real one than the gap without."], "caution": "The crystal's structure or ground state is in some doubt; see the notes after the results.", "structure": {"cell": {"a": 8.648, "b": 8.611, "c": 6.265, "beta": 131.18}, "sites": [["Au", "4a", 0, 0.0125, 0], ["Ga", "4a", 0.0865, 0.3797, 0.4597], ["S", "4a", 0.1691, 0.38, 0.1793], ["S", "4a", 0.2568, 0.1706, 0.7707]], "relaxed_in": "r²SCAN", "starting_structure": "a calculated one from the Alexandria database"}, "values": {"host_band_gap_eV": 2.15, "stable_charges": [0, -1], "transition_levels": [{"charges": "0/-1", "above_valence_band_eV": 0.07, "below_conduction_band_eV": 2.07, "kind": "shallow acceptor"}]}, "ground_state": {"method": "r²SCAN", "program": "our DFT code", "energy_above_hull_meV_per_atom": 34, "magnetic_order": "none"}, "notes_on_the_results": {"notes": ["VASP then ran HSE06 on two of the defect's structures and on the perfect cell, with the atoms held. Those are the states that were stable in r²SCAN or might become so, and the hybrid hasn't tested any other charge. The valence-band top is the perfect cell's highest level, moved by r²SCAN's step from its k-point to the true top, and the gap of 2.1 eV is HSE06's by our DFT code. These values leave out spin–orbit coupling, which narrows the ground state's gap by 0.15 eV.", "As the Fermi level rises through the gap, the defect's charge goes from 0 to −1. (0/−1) is shallow: no deeper state of its hole was found, and a hydrogen-like model with a calculated band mass of 0.45 free-electron masses binds it by roughly 0.071 eV. No positive state was found to be stable in the gap.", "Counting from the valence-band top, the study from r²SCAN's energies, in the same gap, has (0/−1) shallow, about 0.071 eV from the valence-band top by a hydrogen-like model.", "At a charge of −1, it has 4 S at 2.41 to 2.47 Å, where Ga had 4 S at 2.29 to 2.33 Å.", "The remaining notes are on the crystal's structure and ground state.", "Learned potentials relaxed some other structures of this formula and put them higher, and DFT didn't calculate them, so one may still be lower."], "on_the_method": {"known_error": "Only two deep acceptors' levels were checked, which were 0.06 and 0.13 eV deeper than measured."}}, "run_times": {"this_property": ["Our DFT code, r²SCAN single point (8 atoms, 60 k-points): 22 s on 4 vCPUs (Intel Xeon).", "Our DFT code, HSE06 single point with band energies (8 atoms, 60 k-points, bands at 4 k-points): 75 s on 16 vCPUs (Intel Xeon).", "Our DFT code, r²SCAN single point with band energies (8 atoms, 5×5×5 k-mesh, bands at 4 k-points): 6 s on 4 vCPUs (AMD EPYC).", "Our DFT code, r²SCAN DFPT Γ-point phonons, permittivity and Born charges with their ground state (8 atoms, 100 k-points, further k-points of its own for the field's response): 90 s on 16 vCPUs (Intel Xeon).", "pydefect, finite-size charge corrections, 13 runs: 2 s each on 4 vCPUs (AMD EPYC), summing to 26 s.", "Its runs, timed or not, include those on the perfect crystal, and the semilocal search for the defect's structures."]}}